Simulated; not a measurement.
{"reaction": "[Ca(H₂O)₈]²⁺ + NO₃⁻ ⇌ [Ca(NO₃)(H₂O)₆]⁺ + 2 H₂O", "what": "Binding of NO₃⁻, to give Ca(II) with 1 × nitrate, at a net charge of +1", "ligand": {"name": "nitrate", "as_a_neutral_molecule": "HNO₃", "SMILES_without_its_movable_protons,_and_with_its_donors_numbered": "[O-:1][N+]([O-:2])=[O:3]"}, "about": "An equilibrium in water at 25 °C and infinite dilution, of the sort that decides what wet etches, cleans and polishes dissolve and keep in solution. A complex here has one central atom, and is given in its lowest form found, with whatever number of bound waters that has. Ions and ligands are crossed to fill series, so many of these species would really precipitate, polymerise or react further, or form too slowly to be seen, and none of that is considered.", "series": ["Binding of NO₃⁻, to give M(II) with 1 × nitrate, at a net charge of +1", "Binding of L, with a charge of −1, to give Ca(II) with 1 × L, at a net charge of +1", "Binding of NO₃⁻, to give Ca(II) with n × nitrate, at a net charge of +2 − n"], "method": {"solvent": "There are two models of the water, both inside a continuum. The fuller one gives each solute 12 explicit outer waters, beyond any that are bound to its centre. The other has no outer waters. The continuum has no hydrogen bonds, and hydrates small or highly charged ions too weakly, so without outer waters a reaction that neutralises charge is often too favourable by many powers of ten.", "structures": "The learned potential OrbMol-v2, with a cheap continuum and corrections from DFT, searched the number of bound waters, the donors, the protons' places, the shape and the conformation. The lowest forms were then relaxed in B3LYP-D4 by PySCF, in C-PCM water with SMD's radii, with def2-SVP on H to F, def2-TZVP on heavier atoms (less the main groups' f functions), and diffuse functions on N, chalcogens and halogens. They were ranked by their free energy in ωB97M-V, the main method, less 8 kJ/mol for each bound water, which is our estimate of its gain from outer waters. The lowest was given outer waters, as were any close second and any likely form with one or two more bound waters, which may last only among outer ones. The lowest of those was then taken, by that method and the potential's vibrations, or by DFT's own where those were in doubt. It's used in every method. The model with no outer waters uses the form from which that cluster was begun, which needn't be its own lowest. Except under its clusters, a species is described below as it is with no outer waters.", "outer_waters": "The learned potential searched about 250 arrangements of the outer waters on that form, and B3LYP-D4 relaxed the whole of the likeliest cluster in which the solute keeps its protons and ligands. Its vibrations are from one-sided differences of DFT's forces, less the potential's estimate of their anharmonic error. A solute X has the chemical potential of X(H₂O)₁₂, less that of (H₂O)₁₂ at a twelfth of the liquid's concentration. One minimum so stands for the liquid's many arrangements. Bound waters may come off as it relaxes, which leaves more than 12 outer ones, and those further ones are subtracted at water's own chemical potential. The solute's conformation isn't searched again among the waters, so it may keep an inner hydrogen bond that they would really open. A free ligand, or an ion with only water's ligands, usually has the mean of two or three independent searches. Any CCSD(T) value with outer waters is ωB97M-V's, plus what CCSD(T) changes in the reaction without them, in which each proton is for this counted as H₃O⁺ less H₂O. There is none if a species has another form among the waters.", "free_energies": "All methods share the terms for nuclear motion: a rigid rotor with B3LYP-D4's unscaled harmonic vibrations, from differences of its forces, with Grimme's free-rotor entropy for modes under about 100 cm⁻¹. Small imaginary wavenumbers, which waters' nearly free turns often give, count as real. The terms include the spin's multiplicity and the symmetry number, which for a complex and its clusters is that of its donors on the nearest ideal polyhedron, halved if it's chiral and its ligand isn't. A linear complex has the whole molecule's, if that is larger. Other forms, conformers and orbital degeneracy aren't counted. Solutes are at 1 mol/L, and water is the pure liquid.", "energies": "Final energies are single points by PySCF, in the def2-TZVPD basis with density fitting, in SMD's continuum of water at 25 °C, with SMD18's radii for Br and I and at least 2 Å for each metal. Elements past Kr have def2's scalar-relativistic core potentials, and there is no other relativity, no spin–orbit coupling and no counterpoise correction. The second continuum is C-PCM, with 1.2 times the van der Waals radii (1.32 Å for H, and at least 2.4 Å for metals) and no surface tensions. The values in a vacuum are on the same structures. There most ions with two or more negative charges don't bind their last electrons, which only the basis holds in.", "water": "With outer waters, a water molecule's chemical potential is the step from (H₂O)₁₂ to (H₂O)₁₃, by the means of about 16 searches of each. Without them, it's that of one molecule in the continuum, at 55.34 mol/L.", "properties": "Charges, spins and Wiberg's bond orders are of ωB97M-V's orbitals in SMD, in intrinsic atomic orbitals that are built on the free atoms' Hartree–Fock orbitals. The frontier levels are that calculation's too, where the lowest empty one is often a diffuse state, and the dipole is about the centre of mass.", "tests": "Of 464 species that were searched again with twice the starts, 13 came out over 14 kJ/mol lower with outer waters, which is 2.5 powers of ten in a constant, and 13 as much higher. The largest fall was 25 kJ/mol. Of 925 searches of outer waters on ions that had several, 1 ended over 25 kJ/mol above their middle one, or the lower of two. Such a stray is left out, but wouldn't be noticed in a complex with a ligand, which nearly always has only one. In 189 reactions with no outer waters, ωB97M-V/def2-QZVPPD was 2.9 kJ/mol from the main method on average (4.2% of their free energies' mean size). In 189 reactions with no outer waters, ωB97M-V by Psi4 was 0.9 kJ/mol from the main method on average (1.3% of their free energies' mean size).", "runs": "The runs below include those on rival forms, whose warnings needn't apply to the forms that are used."}, "results": [{"model": "with 12 outer waters", "equation": "[Ca(H₂O)₈]²⁺ + NO₃⁻ ⇌ [Ca(NO₃)(H₂O)₆]⁺ + 2 H₂O", "known_error": "Against 553 binding constants that were measured, or follow from measured constants, ωB97M-V's values with 12 outer waters were 2.5 powers of ten off on average (50% of their mean size), with a mean error of +1.8. The other methods' average misses were: PBE0-D3(BJ) 3.3, r²SCAN-D4 2.9, CCSD(T) 2.5 (on 131). Between like-charged cases that differ only in the ion or the ligand, the 2741 changes were off by 67% of their measured mean size, and 92% of the 1754 of a power of ten or more had the right sign. Within one oxidation state, the 2708 changes were off by 67% of their measured mean size, and 92% of the 1736 of a power of ten or more had the right sign. The check of ωB97M-V, whose marks were 2 powers of ten, 50% and 85%, was missed. For the 270 with a ligand that we class, like this one, as binding by one donor, the mean error was +0.3, with a standard deviation of 1.9. For the 137 with this case's charges, the mean error was +1.3, with a standard deviation of 2.0. For the 14 with this ion, the mean error was +2.7, with a standard deviation of 3.2. For the 27 with this ligand, the mean error was +0.6, with a standard deviation of 1.5.", "scatter": "Independent searches of one solute's outer waters scatter by about 6 kJ/mol, which here is a standard deviation of about 1.4 in the value.", "log₁₀ K of binding": {"ωB97M-V": 3.6, "PBE0-D3(BJ)": 4.7, "r²SCAN-D4": 3.4}, "agreement": "The 3 methods agree in sign, and span 1.3, or 36% of ωB97M-V's value. They share the structures and the model of the water, whose errors aren't in that spread."}, {"model": "with no outer waters", "equation": "[Ca(H₂O)₉]²⁺ + NO₃⁻ ⇌ [Ca(NO₃)(H₂O)₆]⁺ + 3 H₂O", "known_error": "Against 553 binding constants that were measured, or follow from measured constants, ωB97M-V's values with no outer waters were 9.3 powers of ten off on average (185% of their mean size), with a mean error of +9.3. The other methods' average misses were: PBE0-D3(BJ) 10.0, r²SCAN-D4 10.1, LC-ωPBE-D3(BJ) 10.4, CCSD(T) 9.1 (on 188). Between like-charged cases that differ only in the ion or the ligand, the 2741 changes were off by 121% of their measured mean size, and 93% of the 1754 of a power of ten or more had the right sign. Within one oxidation state, the 2708 changes were off by 120% of their measured mean size, and 93% of the 1736 of a power of ten or more had the right sign. The check of ωB97M-V, whose marks were 2 powers of ten, 50% and 85%, was missed. For the 270 with a ligand that we class, like this one, as binding by one donor, the mean error was +6.9, with a standard deviation of 5.1. For the 137 with this case's charges, the mean error was +7.7, with a standard deviation of 4.2. For the 14 with this ion, the mean error was +9.7, with a standard deviation of 5.2. For the 27 with this ligand, the mean error was +2.0, with a standard deviation of 1.7.", "log₁₀ K of binding": {"ωB97M-V": 6.0, "PBE0-D3(BJ)": 6.3, "r²SCAN-D4": 5.8, "LC-ωPBE-D3(BJ)": 7.1}, "agreement": "The 4 methods agree in sign, and span 1.3, or 22% of ωB97M-V's value. They share the structures and the model of the water, whose errors aren't in that spread.", "in_another_continuum": {"ωB97M-V in C-PCM": 4.8}}], "free_energy's_parts_kJ_per_mol": {"ωB97M-V energy in a vacuum": -596.7, "ωB97M-V SMD solvation": 605.4, "B3LYP-D4 nuclear motion, with spin and symmetry": -43.2, "total with no outer waters": -34.5, "ωB97M-V change to the model with outer waters": 14.2, "total with 12 outer waters": -20.3}, "species": [{"species": "[Ca(H₂O)₉]²⁺", "spin": "singlet", "coordination_number": 9, "shape": "tricapped trigonal prismatic", "bonds_to_the_centre": [{"donor": "H₂O", "B3LYP-D4_lengths_Å": [2.472, 2.479, 2.487, 2.487, 2.497, 2.512, 2.567, 2.656, 2.677], "ωB97M-V_bond_orders": [0.06, 0.06, 0.05, 0.06, 0.05, 0.05, 0.04, 0.04, 0.04]}], "ωB97M-V_charges_e": {"Ca": 1.75, "H₂O, on average": 0.03}, "most_positive_proton": {"on": "O", "ωB97M-V_charge_e": 0.421, "B3LYP-D4_bond_length_Å": 0.97}, "ωB97M-V_levels_eV": {"highest filled": -11.918, "lowest empty": 0.294}, "ωB97M-V_dipole_D": 3.21, "ωB97M-V_SMD_solvation_energy_kJ_per_mol": -825.2, "B3LYP-D4_zero_point_energy_kJ_per_mol": 558.8, "symmetry_number": 6, "searched": {"relaxations by the learned potential": 264, "constitutions ranked by DFT": 12, "forms that DFT began to relax": 6}, "other_forms": [{"form": "[Ca(H₂O)₈]²⁺", "spin": "singlet", "shape": "square antiprismatic", "donors": {"H₂O": 8}, "free_energy_above_it_with_no_outer_waters_kJ_per_mol": {"ωB97M-V": -18.5, "PBE0-D3(BJ)": -20.8, "r²SCAN-D4": -16.7, "LC-ωPBE-D3(BJ)": -23.5}}, {"form": "[Ca(H₂O)₇]²⁺", "spin": "singlet", "shape": "pentagonal bipyramidal", "donors": {"H₂O": 7}, "free_energy_above_it_with_no_outer_waters_kJ_per_mol": {"ωB97M-V": -15.8, "PBE0-D3(BJ)": -21.1, "r²SCAN-D4": -13.0, "LC-ωPBE-D3(BJ)": -25.9}}], "forms_compared_with_outer_waters": {"about": "Each is from its own search, and as DFT left it. Their free energies are by ωB97M-V and the learned potential's vibrations, and are unsure by about 10 kJ/mol. ", "forms": [{"form": "[Ca(H₂O)₈]²⁺", "spin": "singlet", "shape": "dodecahedral", "donors": {"H₂O": 8}, "free_energy_kJ_per_mol": 0}, {"form": "[Ca(H₂O)₈]²⁺", "spin": "singlet", "shape": "square antiprismatic", "donors": {"H₂O": 8}}]}, "its_clusters_with_outer_waters": [{"its_form_in_this_cluster": {"form": "[Ca(H₂O)₈]²⁺", "spin": "singlet", "shape": "dodecahedral", "donors": {"H₂O": 8}}, "hydrogen_bonds_given_to_the_outer_waters": 13, "hydrogen_bonds_taken_from_them": 6, "ωB97M-V_charge_on_them_e": 0.41, "B3LYP-D4_bonds_to_the_centre_Å": {"H₂O": [2.457, 2.47, 2.472, 2.488, 2.489, 2.501, 2.555, 2.726]}, "ωB97M-V_chemical_potential_less_that_with_no_outer_waters_kJ_per_mol": 3.6}, {"its_form_in_this_cluster": {"form": "[Ca(H₂O)₈]²⁺", "spin": "singlet", "shape": "square antiprismatic", "donors": {"H₂O": 8}}, "hydrogen_bonds_given_to_the_outer_waters": 13, "hydrogen_bonds_taken_from_them": 5, "ωB97M-V_charge_on_them_e": 0.48, "B3LYP-D4_bonds_to_the_centre_Å": {"H₂O": [2.448, 2.454, 2.456, 2.528, 2.542, 2.543, 2.567, 2.571]}, "ωB97M-V_chemical_potential_less_that_with_no_outer_waters_kJ_per_mol": 7.1}]}, {"species": "NO₃⁻", "spin": "singlet", "ωB97M-V_most_negative_donor's_charge_e": -0.6, "ωB97M-V_levels_eV": {"highest filled": -9.76, "lowest empty": 1.329}, "ωB97M-V_dipole_D": 0.0, "ωB97M-V_SMD_solvation_energy_kJ_per_mol": -255.6, "B3LYP-D4_zero_point_energy_kJ_per_mol": 36.6, "symmetry_number": 6, "searched": {"relaxations by the learned potential": 132, "constitutions ranked by DFT": 1, "forms that DFT began to relax": 1}, "its_clusters_with_outer_waters": [{"hydrogen_bonds_given_to_the_outer_waters": 0, "hydrogen_bonds_taken_from_them": 5, "ωB97M-V_charge_on_them_e": -0.22, "ωB97M-V_chemical_potential_less_that_with_no_outer_waters_kJ_per_mol": 8.0}, {"hydrogen_bonds_given_to_the_outer_waters": 0, "hydrogen_bonds_taken_from_them": 5, "ωB97M-V_charge_on_them_e": -0.22, "ωB97M-V_chemical_potential_less_that_with_no_outer_waters_kJ_per_mol": 6.3}, {"hydrogen_bonds_given_to_the_outer_waters": 0, "hydrogen_bonds_taken_from_them": 6, "ωB97M-V_charge_on_them_e": -0.24, "ωB97M-V_chemical_potential_less_that_with_no_outer_waters_kJ_per_mol": 8.5}]}, {"species": "[Ca(NO₃)(H₂O)₆]⁺", "spin": "singlet", "coordination_number": 8, "shape": "distorted dodecahedral", "bonds_to_the_centre": [{"donor": "O of NO₃", "B3LYP-D4_lengths_Å": [2.497, 2.597], "ωB97M-V_bond_orders": [0.06, 0.05]}, {"donor": "H₂O", "B3LYP-D4_lengths_Å": [2.418, 2.444, 2.446, 2.447, 2.448, 2.466], "ωB97M-V_bond_orders": [0.06, 0.06, 0.05, 0.06, 0.05, 0.05]}], "ωB97M-V_charges_e": {"Ca": 1.75, "NO₃": -0.93, "H₂O, on average": 0.03}, "most_positive_proton": {"on": "O", "ωB97M-V_charge_e": 0.427, "B3LYP-D4_bond_length_Å": 0.97}, "ωB97M-V_levels_eV": {"highest filled": -10.458, "lowest empty": 0.4}, "ωB97M-V_dipole_D": 15.87, "ωB97M-V_SMD_solvation_energy_kJ_per_mol": -383.0, "B3LYP-D4_zero_point_energy_kJ_per_mol": 412.6, "symmetry_number": 1, "searched": {"relaxations by the learned potential": 528, "constitutions ranked by DFT": 40, "forms that DFT began to relax": 10}, "other_forms": [{"form": "[Ca(NO₃)(H₂O)₇]⁺", "spin": "singlet", "shape": "dodecahedral", "donors": {"O of NO₃": 1, "H₂O": 7}, "free_energy_above_it_with_no_outer_waters_kJ_per_mol": {"ωB97M-V": 9.4, "PBE0-D3(BJ)": 9.9, "r²SCAN-D4": 7.3, "LC-ωPBE-D3(BJ)": 13.9}}, {"form": "[Ca(NO₃)(H₂O)₅]⁺", "spin": "singlet", "shape": "pentagonal bipyramidal", "donors": {"O of NO₃": 2, "H₂O": 5}, "free_energy_above_it_with_no_outer_waters_kJ_per_mol": {"ωB97M-V": -2.7, "PBE0-D3(BJ)": -6.5, "r²SCAN-D4": -0.4, "LC-ωPBE-D3(BJ)": -8.2}}], "B3LYP-D4_harmonic_wavenumbers_cm⁻¹": "23 28 34 53 59 79 86 94 101 103 109 111 120 128 135 139 142 150 159 170 176 188 199 203 225 236 243 246 257 261 287 289 300 380 398 404 417 424 433 727 750 832 1106 1348 1457 1574 1579 1581 1583 1584 1589 3767 3767 3768 3768 3769 3772 3842 3843 3844 3845 3845 3850", "B3LYP-D4_atoms_Å": "Ca 0.000 0.000 0.000; O 2.362 -0.807 -0.053; N 2.206 -1.795 -0.825; O 1.042 -2.034 -1.234; O 3.165 -2.496 -1.163; O 0.471 0.812 -2.260; O -0.867 -1.932 1.220; O -1.910 -0.696 -1.360; O 1.036 2.212 0.159; O 0.748 0.289 2.332; O -1.865 1.255 0.889; H -2.699 -1.055 -0.924; H -2.765 0.897 0.944; H 0.186 -0.016 3.061; H 1.297 1.290 -2.433; H 0.878 2.914 -0.490; H -1.106 -2.741 0.740; H 1.060 2.660 1.019; H 0.365 0.216 -3.017; H -0.394 -2.238 2.009; H 1.642 -0.008 2.566; H -1.768 -1.272 -2.127; H -1.770 1.826 1.667", "forms_compared_with_outer_waters": {"about": "Each is from its own search, and as DFT left it. Their free energies are by ωB97M-V and the learned potential's vibrations, and are unsure by about 10 kJ/mol. ", "forms": [{"form": "[Ca(NO₃)(H₂O)₆]⁺", "spin": "singlet", "shape": "dodecahedral", "donors": {"O of NO₃": 2, "H₂O": 6}, "free_energy_kJ_per_mol": 0}, {"form": "[Ca(NO₃)(H₂O)₇]⁺", "spin": "singlet", "shape": "dodecahedral", "donors": {"O of NO₃": 1, "H₂O": 7}, "free_energy_kJ_per_mol": 2}]}, "its_clusters_with_outer_waters": [{"hydrogen_bonds_given_to_the_outer_waters": 11, "hydrogen_bonds_taken_from_them": 4, "ωB97M-V_charge_on_them_e": 0.43, "B3LYP-D4_bonds_to_the_centre_Å": {"O of NO₃": [2.53, 2.608], "H₂O": [2.445, 2.453, 2.462, 2.469, 2.47, 2.488]}, "ωB97M-V_chemical_potential_less_that_with_no_outer_waters_kJ_per_mol": 0.1}], "the_first_cluster's_B3LYP-D4_atoms_Å": "Ca 0.000 0.000 0.000; O 1.947 -1.584 0.317; N 1.576 -2.502 -0.469; O 0.546 -2.274 -1.156; O 2.192 -3.561 -0.554; O 0.239 0.591 -2.368; O -1.110 -1.598 1.480; O -2.071 -0.507 -1.244; O 2.027 1.433 -0.160; O 0.512 0.621 2.327; O -1.340 2.048 0.332; H -2.873 -0.065 -0.890; H -2.256 1.956 0.000; H -0.122 1.233 2.755; H 0.481 1.489 -2.705; H 1.734 2.366 -0.226; H -1.517 -2.421 1.107; H 2.566 1.382 0.657; H -0.668 0.426 -2.674; H -0.550 -1.900 2.237; H 1.413 0.957 2.506; H -2.353 -1.399 -1.546; H -1.461 2.216 1.302; O -3.210 -0.119 2.438; H -2.471 -0.711 2.140; H -3.773 -0.658 3.013; O -3.951 1.020 0.055; H -4.897 1.136 -0.117; H -3.873 0.610 0.950; O -2.224 -3.861 0.470; H -3.041 -4.104 0.930; H -2.501 -3.641 -0.452; O -1.684 2.101 3.019; H -2.349 1.376 3.016; H -2.023 2.819 3.603; O -2.613 4.119 4.656; H -1.915 4.499 5.212; H -2.966 4.876 4.161; O 3.058 -1.713 2.802; H 3.796 -2.312 2.990; H 2.830 -1.854 1.857; O 0.970 3.117 -3.144; H 0.340 3.547 -3.742; H 0.807 3.522 -2.259; O 0.578 3.807 -0.537; H -0.220 3.319 -0.220; H 0.564 4.673 -0.104; O 0.465 -2.508 3.553; H 0.216 -2.084 4.388; H 1.396 -2.230 3.396; O -2.739 -3.062 -2.096; H -1.979 -3.397 -2.638; H -3.545 -3.267 -2.593; O -0.406 -3.869 -3.231; H -0.172 -3.440 -4.069; H 0.082 -3.366 -2.543; O 3.258 1.017 2.350; H 3.871 1.532 2.895; H 3.377 0.074 2.608"}], "run_times": ["a search by a learned potential (OrbMol-v2, with a cheap continuum), with single points by B3LYP-D4 in C-PCM water in PySCF, 4 runs (3 to 29 atoms): 18 to 517 s each on 8 vCPUs (AMD EPYC, Intel Xeon).", "relaxation of the likeliest forms by B3LYP-D4 in C-PCM water, in PySCF, 3 runs (22 to 28 atoms): 233 to 1,302 s each on 8 vCPUs (AMD EPYC).", "a search by a learned potential (OrbMol-v2, with a cheap continuum), with single points and forces by B3LYP-D4 in C-PCM water in PySCF, 3 runs (28 to 29 atoms): 265 to 751 s each on 8 vCPUs (AMD EPYC).", "relaxation of the likeliest forms by B3LYP-D4 in C-PCM water, in PySCF, 2 runs (3 to 4 atoms): 17 to 21 s each on 4 vCPUs (AMD EPYC).", "vibrations by B3LYP-D4 in C-PCM water, in PySCF, 2 runs (3 to 4 atoms): 5 to 14 s each on 4 vCPUs (AMD EPYC, Intel Xeon).", "def2-TZVPD single points in PySCF, in four functionals in SMD water, and in ωB97M-V also in C-PCM and a vacuum, 11 runs (3 to 28 atoms): 11 to 1,203 s each on 4 vCPUs (AMD EPYC, Intel Xeon).", "vibrations by B3LYP-D4 in C-PCM water, in PySCF, 7 runs (20 to 28 atoms): 368 to 986 s each on 16 vCPUs (AMD EPYC, Intel Xeon).", "a search of outer waters by a learned potential (OrbMol-v2, with a cheap continuum), 9 runs (40 to 64 atoms): 620 to 1,670 s each on 32 vCPUs (AMD EPYC, Intel Xeon).", "relaxation with outer waters by B3LYP-D4 in C-PCM water, in PySCF, 8 runs (40 to 64 atoms): 320 to 1,506 s each on 16 vCPUs (AMD EPYC, Intel Xeon).", "def2-TZVPD single points in PySCF, in three functionals in SMD water, 6 runs (59 to 64 atoms): 722 to 1,053 s each on 32 vCPUs (AMD EPYC, Intel Xeon).", "vibrations with outer waters by B3LYP-D4 in C-PCM water, in PySCF, 12 runs (40 to 64 atoms): 1,091 to 3,327 s each on 32 vCPUs (AMD EPYC, Intel Xeon).", "def2-TZVPD single points in PySCF, in three functionals in SMD water, 3 runs (40 atoms): 1,095 to 1,129 s each on 8 vCPUs (Intel Xeon).", "relaxation of the likeliest forms by B3LYP-D4 in C-PCM water, in PySCF (29 atoms): 784 s on 16 vCPUs (AMD EPYC).", "relaxation with outer waters by B3LYP-D4 in C-PCM water, in PySCF (62 atoms): 676 s on 32 vCPUs (AMD EPYC)."]}